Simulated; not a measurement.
{"formula": "Hf2(CN2)N2", "space_group": "P-3m1", "property": "point defect", "of": {"defect": "interstitial Li"}, "method": {"name": "HSE06 supercell at one k-point, with the atoms held where r²SCAN left them after a search in PBEsol, and corrected for its size", "program": "VASP 6.6.1, with our DFT code for the band gap and the permittivities, and pydefect 0.10.1 for the correction", "known_error": "This sort of defect wasn't checked systematically, but donors' levels deeper than 0.1 eV were 0.3 eV from measured ones on average, and anion vacancies' 0.5 eV."}, "notes": ["Charges from +1 to −1 were calculated, in a supercell of 63 atoms whose images lie 10.1 Å apart. There, at one mean-value k-point, away from Γ, VASP relaxed seven defect structures with PBEsol, and then, with r²SCAN, the best at each charge that the defect held. A relaxation stops, often at its first step in the second functional, once it is predicted to gain under 4 meV more in the first or 8 meV in the second, and that gain is counted. One that runs out of steps may have up to 50 meV left. The size correction (after Kumagai and Oba) uses a static permittivity of 16.9 to 18.3 by axis.", "A charge more negative than 0 would be unusual for this defect, and isn't counted.", "Only its likeliest places were calculated, so a lower one may have been missed. Only the nearest neighbours are listed, so longer bonds may be left out.", "The remaining notes are on the crystal's structure and ground state.", "The gap in r²SCAN is typically 20 to 30% too narrow, by our tests."], "caution": "Some of these results are doubtful; see the notes after them.", "values": {"host_band_gap_eV": 3.54, "stable_charges": [1], "further_charges_may_be_stable": true, "transition_levels": []}, "structure": {"cell": {"a": 3.515, "c": 8.04}, "sites": [["Hf", "2d", "1/3", "2/3", 0.3358], ["C", "1a", 0, 0, 0], ["N", "2c", 0, 0, 0.1524], ["N", "2d", "1/3", "2/3", 0.6057]], "relaxed_in": "r²SCAN", "starting_structure": "a calculated one, made by putting other elements into a structure from the Materials Project or the Crystallography Open Database and relaxing it with the learned potential PET-OMat"}, "ground_state": {"method": "r²SCAN", "program": "our DFT code", "energy_above_hull_meV_per_atom": 0, "magnetic_order": "none"}, "notes_on_the_results": {"notes": ["VASP then ran HSE06 on two of the defect's structures and on the perfect cell, with the atoms held. Those are the states that were stable in r²SCAN or might become so, and the hybrid hasn't tested any other charge. The valence-band top is the perfect cell's highest level, moved by r²SCAN's step from its k-point to the true top, and the gap of 3.5 eV is HSE06's by our DFT code. These values leave out spin–orbit coupling, which hardly changes the ground state's gap.", "The study in r²SCAN has these doubts. At a charge of −1, but for the move of the conduction-band bottom to HSE06's, electrons are bound hardly more deeply than in the perfect crystal, if at all, and may lie on the host. So that charge isn't counted. Whether a charge more negative than +1 is stable isn't known, since that turns on an energy that this method can't give. The hybrid ran only on its structures, so a level beside a charge of −1 isn't settled here either.", "As the Fermi level rises through the gap, the defect's charge seems to go from +1 to −1. (+1/−1) isn't settled, and came out 3.44 eV above the valence-band top and 0.10 eV below the conduction-band bottom. It takes more than one electron at once, but there the charge 0 lies 0.06 eV higher by a hydrogen-like estimate, so near that a negative U isn't shown.", "Counting from the valence-band top, the study from r²SCAN's energies, in the same gap, has (+1/−1) at 3.40 eV. Not all of that study's levels are settled.", "At a charge of +1, it has 4 N at 2.02 to 2.19 Å and 3 C at 2.29 Å. At a charge of −1, it has 4 N at 2.00 to 2.09 Å and 3 C at 2.31 to 2.36 Å.", "At a charge of −1 the defect has more electrons than its kind usually holds. The extra electrons may be trapped on the host's atoms beside it, and no run shows whether they would be lower if trapped far away.", "HSE06 often makes so wide a gap too narrow, by a few tenths of an eV or, in the widest, by over 2 eV, so levels may lie further from one edge or both than is given, and one just inside the true gap may be missed."]}, "run_times": {"this_property": ["Our DFT code, r²SCAN single point (7 atoms, 144 k-points): 6 s on 4 vCPUs (AMD EPYC).", "Our DFT code, HSE06 single point with band energies (7 atoms, 144 k-points, bands at 1 k-point): 23 s on 16 vCPUs (AMD EPYC).", "Our DFT code, r²SCAN single point with band energies (7 atoms, 243 k-points, bands at 4 k-points): 6 s on 4 vCPUs (AMD EPYC).", "Our DFT code, r²SCAN DFPT Γ-point phonons, permittivity and Born charges with their ground state (7 atoms, 144 k-points, further k-points of its own for the field's response): 16 s on 16 vCPUs (AMD EPYC).", "pydefect, finite-size charge corrections, 9 runs: 2 to 3 s each on 4 vCPUs (AMD EPYC), summing to 23 s.", "Its runs, timed or not, include those on the perfect crystal, and the semilocal search for the defect's structures."]}}